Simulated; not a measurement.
{"formula": "Fe2VGa", "space_group": "Fm-3m", "property": "surface energy and work function", "of": {"face": "(1 0 0)", "terminations": ["2 Fe, with VGa at 1.44 Å beneath it as cut", "VGa, with 2 Fe at 1.44 Å beneath it as cut"]}, "method": {"name": "r²SCAN on a slab", "program": "dft", "known_error": "In our r²SCAN tests on four faces of Fe and Ni, work functions were 0.25 to 1.0 eV too low, and Fe's mean surface energy matched measurement; other magnets' are untested."}, "notes": ["The slab was started in the crystal's magnetic order, and no other was tried at the face.", "The surface stress is rough: in our test on one face of a metal, it went from 0.8 to 1.9 N/m with the mesh and the thickness.", "The moments are sizes, for each element's outermost atoms, however deep those lie. Each is within a sphere whose radius is about 0.4 of its atom's shortest bond, so a change in that bond at the face changes the value by that alone.", "The cut breaks 23.6 Fe–Ga (2.51 Å), 23.6 Fe–V (2.51 Å), 11.8 Fe–Fe (2.87 Å) and 11.8 V–Ga (2.87 Å) bonds per nm², for the two new faces together.", "The slab's two sides differ, so its energy and stress are their means, and any pair of numbers is in the order of the terminations.", "The slab is bare and stoichiometric. A learned potential (PET-OMat) chose its cut and starting positions, from which r²SCAN relaxed it, with its middle held. A reconstruction may have been missed, and no other thickness was tried.", "The remaining notes are on the crystal's structure and ground state.", "r²SCAN puts the magnetic metals Cr, Fe and Co too low in energy beside many of their compounds, so one that has been made can seem unstable, most of all where that element is among its competing phases.", "r²SCAN can give a metal moments that are too large, or that the real one lacks, and can choose the wrong order."], "caution": "The crystal's structure or ground state is in some doubt; see the notes after the results.", "values": {"mean_surface_energy_J_per_m2": 2.35, "work_function_eV": [4.06, 4.37], "mean_tensile_surface_stress_averaged_over_directions_N_per_m": 3.8, "outer_atoms_move_out_from_slab_middle_A": [{"Fe": 0.11}, {"V": 0.01, "Ga": 0.14}], "moment_within_spheres_of_topmost_atoms_μB": [{"Fe": 3.14}, {"Fe": 2.48}], "their_moment_within_spheres_in_the_crystal_μB": [{"Fe": 2.19}, {"Fe": 2.19}]}, "structure": {"cell": {"a": 5.794}, "sites": [["Fe", "8c", 0.25, 0.25, 0.25], ["V", "4a", 0, 0, 0], ["Ga", "4b", 0.5, 0.5, 0.5]], "relaxed_in": "r²SCAN", "starting_structure": "a calculated one from the Materials Project", "slab": {"atoms": 16, "thickness_A": 11.5, "surface_cell": {"a": 4.11, "b": 4.11, "gamma": 90.0}}}, "ground_state": {"method": "r²SCAN", "program": "dft", "energy_above_hull_meV_per_atom": 18, "magnetic_order": "antiferromagnetic"}, "notes_on_the_results": {"notes": ["Another cut of this face gives 2.46 J/m².", "The remaining notes are on the crystal's structure and ground state.", "In its magnetic order, a distortion strains the crystal by up to 0.8%, which is averaged out in the structure that is given."]}, "run_times": {"this_property": ["The learned potential PET-OMat, first guess at the structure, which DFT may not use (8 atoms): 7 s on 4 vCPUs (AMD EPYC).", "The learned potential PET-OMat, screening and relaxations of candidate slabs, 3 runs (at most 96 atoms): from 29 s (1 face) to 2.3 min (7 faces) on 16 vCPUs, summing to 3.5 min.", "r²SCAN relaxation in a fixed cell, 5 runs (spin-polarised, cell with vacuum): from 42 s (16 atoms, 81 k-points, 5 steps) to 3.3 min (32 atoms, 54 k-points, 6 steps) on 16 vCPUs (AMD EPYC), summing to 10 min.", "r²SCAN single point, 9 runs (spin-polarised): from 23 s (8 atoms, 2,240 k-points) to 3.6 min (32 atoms, 112 k-points, cell with vacuum) on 16 vCPUs, summing to 12 min.", "Together these used 6.8 vCPU-hours.", "These runs were for 5 cuts of its faces together."]}}